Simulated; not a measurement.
{"formula": "PbB5O7F3", "space_group": "Cmc2_1", "property": "relaxed structure and formation energy", "method": {"name": "r²SCAN", "program": "dft", "known_error": "On oxides and halides in our tests, it missed measured formation enthalpies by 0.07 eV per atom and volumes by 1% on average. Its competing phases and elements may have used any of our builds. Put on one zero, their energies agreed within 0.13 meV per atom in nine of ten, but about one magnetic run in fifty ended in another state."}, "notes": ["A learned potential took the relaxation's first steps, and DFT finished it. No distortion of lower symmetry was looked for, except any that an order of spins or orbitals brings, so the crystal may be unstable against one.", "The values with spin–orbit coupling rest on a further run, with no atom moved. All the others leave it out. In our tests on four compounds of Pb, formation energies lay 0.12 eV per atom below measured enthalpies on average without the coupling, and 0.03 below with it.", "The hull is built from a list of measured and predicted phases of these elements, in the same method. Most of those were relaxed by a learned potential and then loosely by DFT, which in a few left the potential's cell as it was.", "Without spin–orbit coupling, which lowers free atoms of Tl, Pb, Bi and Po, the cohesive energy is too high.", "A label such as B1 counts that element's sites, in the structure's order.", "The formation energy is relative to fcc Pb, α-rhombohedral B, O₂ molecules and F₂ molecules.", "Our list of phases has no other structure of this formula, so none was compared.", "The gap in r²SCAN is typically 20 to 30% too narrow, by our tests.", "With spin–orbit coupling a gap in r²SCAN is usually too narrow, so it needn't be nearer the real one than the gap without."], "values": {"formation_energy_eV_per_atom": -2.632, "energy_above_hull_meV_per_atom": 0, "cohesive_energy_eV_per_atom": 6.15, "band_gap_eV": 6.25, "gap_is_direct": false, "least_direct_gap_eV": 6.43, "density_g_per_cm3": 4.01, "volume_Å3_per_atom": 11.13, "magnetic_order": "none", "formation_energy_with_spin_orbit_eV_per_atom": -2.608, "band_gap_with_spin_orbit_eV": 5.29, "least_direct_gap_with_spin_orbit_eV": 5.37, "dimensions_of_bonding": 3, "is_polar": true, "nearest_neighbours_Å": {"B–O": 1.36, "B–F": 1.41, "Pb–F": 2.45}, "neighbours": {"Pb": "3 F (1 at 2.45 and 2 at 2.70 Å) and 6 O (2 at 2.59, 2 at 2.65 and 2 at 2.66 Å)", "B1 and B2": "1 F at 1.41 to 1.43 Å and 3 O at 1.44 to 1.55 Å", "B3": "3 O at 1.36 Å", "O1": "3 B (1 at 1.51 and 2 at 1.55 Å)", "O2, O3 and O4": "2 B at 1.36 to 1.45 Å (122 to 128° apart) and 1 Pb at 2.59 to 2.66 Å", "F1 and F2": "1 B at 1.41 to 1.43 Å and 1 Pb at 2.45 to 2.70 Å (B–F–Pb 140 to 145°)"}, "lowest_mixture_of_other_formulas": [{"formula": "B2O3", "space_group": "P3_121", "share_of_atoms": 0.469, "formation_energy_eV_per_atom": -2.544, "structure_is_from": "the Materials Project"}, {"formula": "PbB2O3F2", "space_group": "P31m", "share_of_atoms": 0.417, "formation_energy_eV_per_atom": -2.595, "structure_is_from": "our own calculations"}, {"formula": "Pb(BF4)2", "space_group": "C2", "share_of_atoms": 0.115, "formation_energy_eV_per_atom": -2.989, "structure_is_from": "our own calculations"}], "energy_above_that_mixture_meV_per_atom": -16}, "measured": ["Measured at 296 K: a = 10.025 Å, b = 8.764 Å and c = 8.073 Å (Han et al., Chemistry of Materials, 2020; COD 4003495). The relaxed volume is 0.5% larger. In the measured cell, the relaxed fractional coordinates put every atom within 0.04 Å of its measured place.", "Measured: volume 11.08 Å³/atom (296 K, diffraction)."], "structure": {"cell": {"a": 10.05, "b": 8.762, "c": 8.091}, "sites": [["Pb", "4a", 0, 0.232, 0], ["B", "4a", 0, 0.178, 0.3879], ["B", "8b", 0.1354, 0.3586, 0.5794], ["B", "8b", 0.2327, 0.2386, 0.3241], ["O", "4a", 0, 0.3136, 0.503], ["O", "8b", 0.1142, 0.1751, 0.2805], ["O", "8b", 0.1526, 0.2816, 0.7363], ["O", "8b", 0.2417, 0.3223, 0.4657], ["F", "4a", 0, 0.0471, 0.4931], ["F", "8b", 0.1327, 0.4819, 0.1036]], "relaxed_in": "r²SCAN", "before_relaxation": {"source": "a measured one from the Crystallography Open Database", "space_group": "Cmc2_1", "cell": {"a": 10.025, "b": 8.764, "c": 8.073}, "sites": [["Pb", "4a", 0, 0.2313, 0], ["B", "4a", 0, 0.177, 0.3892], ["B", "8b", 0.1364, 0.3566, 0.58], ["B", "8b", 0.2328, 0.2395, 0.3236], ["O", "4a", 0, 0.3133, 0.5069], ["O", "8b", 0.1142, 0.1751, 0.2811], ["O", "8b", 0.1525, 0.28, 0.7352], ["O", "8b", 0.2419, 0.3204, 0.4665], ["F", "4a", 0, 0.0438, 0.4909], ["F", "8b", 0.1329, 0.4849, 0.1041]]}}, "notes_on_the_results": {"notes": ["Through its 6 O and 3 F, Pb shares edges with 3 B, and corners with 9 B. Through its 3 O and 1 F, B1 shares an edge with 1 Pb, and corners with 1 Pb and 4 B (B–O–B 117 to 122°). Through its 3 O and 1 F, B2 shares corners with 3 Pb and 4 B (B–O–B 117 to 128°). Through its 3 O, B3 shares an edge with 1 Pb, and corners with 1 Pb and 3 B (B–O–B 122 to 128°).", "The relaxed crystal is itself among the listed phases, and the Materials Project or the COD lists a sample in its space group.", "No moments survive from a start with parallel spins.", "The band gap is indirect, from a point near k = (0.8, 0, 0) to a point near k = (0, 0.42, 0.37). The least direct gap lies at a point near k = (0.59, 0.32, 0). Here k is in the reciprocal axes of the conventional cell."]}, "run_times": {"relaxation_and_ground_state": ["The learned potential PET-MAD, first guess at the structure, which DFT may not use (32 atoms): 26 s on 4 vCPUs (AMD EPYC).", "r²SCAN single point, 2 runs (32 atoms): 7 s (16 k-points) and 32 s (32 k-points, spin-polarised) on 4 vCPUs.", "r²SCAN relaxation (32 atoms, 32 k-points, 7 steps): 55 s on 4 vCPUs (Intel Xeon Platinum 8488C).", "r²SCAN relaxation (32 atoms, 128 k-points, 2 steps): 16 s on 16 vCPUs (AMD EPYC).", "r²SCAN single point with band energies, 3 runs (32 atoms, 32 k-points): from 22 s (bands at 33 k-points) to 60 s (bands at 59 k-points) on 4 vCPUs, summing to 1.8 min.", "r²SCAN+SOC single point with band energies, 2 runs (32 atoms, 16 k-points): 3 s (bands at 13 k-points) and 4 s (with a search for the band edges over many further k-points) on one H100 GPU.", "Together these used 19 vCPU-minutes and 7 s of an H100."]}}